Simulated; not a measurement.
{"material": "Ag(001) on O-ended PdCoO₂(0001) (delafossite structure)", "family": "metal films on metallic oxides", "design": {"metal": "Ag(001)", "substrate": "PdCoO2(0001):O"}, "interface": "Ag(001) on O-ended PdCoO₂(0001) (delafossite structure)", "metal_structure": "fcc", "model": "A clean film on a clean face, at 0 K. It is strained to a common cell with at least six of its atoms to a layer, and never to a smaller one or a multiple of that, even where the two lattices match, so it usually meets the face at many different sites. The work of adhesion is the work to part them, or twice the metal's surface energy if that is less. The contact angle follows from it by the Young–Dupré equation.", "method": "r²SCAN+rVV10 with PAW at 450 eV, in the DFT code. The learned potential PET-MAD searched for the face's reconstruction and the film's placing, and DFT relaxed the lowest that it found, with the ceramic's lower half held and the film's outer layers rigid. There is no dipole correction. Each material's crystal and surface energy, and an insulator's band edges, were calculated once beforehand, and aren't among this design's timed runs.", "check_against_measurements": {"summary": "No measurement of wetting was found for these crystals, so the values are unchecked. On insulating oxides and halides, the same method's changes were 0.73 J/m² off, against 0.84 for predicting none.", "properties": {}}, "warnings": ["This face's ending names its highest atoms, or an ionic crystal's highest cation, which needn't make up its whole outer plane."], "caution": "Some of these results are doubtful; see the notes after them.", "work_of_adhesion_J_per_m2": 2.59, "work_to_part_J_per_m2": 2.63, "work_to_part_before_sides_relax_J_per_m2": 2.83, "work_to_part_by_PET_MAD_J_per_m2": 1.81, "given_back_as_sides_relax_J_per_m2": {"film": 0.01, "ceramic": 0.2}, "contact_angle_degrees": 0, "metal_surface_energy_J_per_m2": 1.29, "ceramic_surface_energy_mean_of_both_faces_J_per_m2": 2.5, "first_layer_above_highest_ceramic_atom_angstrom": 2.01, "first_layer_to_nearest_ceramic_atom": {"Ag–Pd": {"least_angstrom": 5.9, "mean_angstrom": 6.04, "film_atoms": 10, "film_atoms_near_the_least": 10, "near_means_within_angstrom": 0.35}, "Ag–O": {"least_angstrom": 2.17, "mean_angstrom": 2.28, "film_atoms": 10, "film_atoms_near_the_least": 10, "near_means_within_angstrom": 0.35}, "Ag–Co": {"least_angstrom": 3.0, "mean_angstrom": 3.19, "film_atoms": 10, "film_atoms_near_the_least": 8, "near_means_within_angstrom": 0.35}}, "in_the_top_angstrom_of_a_cell_of_the_bare_face": "1 O and 1 Co", "area_angstrom2": 82.3, "film_principal_strains": [0.0492, -0.0557], "angle_as_laid_between_film_shortest_in_plane_bond_and_face_shortest_repeat_degrees": 15.3, "k_mesh": [3, 3, 1], "crystals": ["PdCoO₂ is indexed in R-3m, with a = 2.814 Å, c = 17.721 Å, as DFT relaxed it. It started from the Materials Project's entry mp-18919, which PET-MAD relaxed first."], "structure_relaxed_by_PET_MAD": {"cell_angstrom": [[-8.441, 0.0, 0.0], [2.814, -9.747, 0.0], [0.0, 0.0, 29.15]], "elements": ["Pd", "Pd", "Pd", "Pd", "Pd", "Pd", "Pd", "Pd", "Pd", "Pd", "Pd", "Pd", "O", "O", "O", "O", "O", "O", "O", "O", "O", "O", "O", "O", "Co", "Co", "Co", "Co", "Co", "Co", "Co", "Co", "Co", "Co", "Co", "Co", "O", "O", "O", "O", "O", "O", "O", "O", "O", "O", "O", "O", "Pd", "Pd", "Pd", "Pd", "Pd", "Pd", "Pd", "Pd", "Pd", "Pd", "Pd", "Pd", "O", "O", "O", "O", "O", "O", "O", "O", "O", "O", "O", "O", "Co", "Co", "Co", "Co", "Co", "Co", "Co", "Co", "Co", "Co", "Co", "Co", "O", "O", "O", "O", "O", "O", "O", "O", "O", "O", "O", "O", "Ag", "Ag", "Ag", "Ag", "Ag", "Ag", "Ag", "Ag", "Ag", "Ag", "Ag", "Ag", "Ag", "Ag", "Ag", "Ag", "Ag", "Ag", "Ag", "Ag", "Ag", "Ag", "Ag", "Ag", "Ag", "Ag", "Ag", "Ag", "Ag", "Ag", "Ag", "Ag", "Ag", "Ag", "Ag", "Ag", "Ag", "Ag", "Ag", "Ag"], "positions_angstrom": [[-2.811, -6.494, 5.5], [-4.218, -4.057, 5.5], [-5.625, -1.62, 5.5], [0.003, -6.494, 5.5], [-1.404, -4.057, 5.5], [-2.811, -1.62, 5.5], [-1.404, -8.931, 5.5], [-5.625, -6.494, 5.5], [-7.032, -4.057, 5.5], [0.003, -1.62, 5.5], [1.41, -8.931, 5.5], [-4.218, -8.931, 5.5], [-2.813, -6.498, 7.548], [-4.22, -4.061, 7.548], [-5.627, -1.624, 7.548], [0.001, -6.498, 7.548], [-1.406, -4.061, 7.548], [-2.813, -1.624, 7.548], [-1.406, -8.934, 7.548], [-5.627, -6.498, 7.548], [-7.034, -4.061, 7.548], [0.001, -1.624, 7.548], [1.407, -8.934, 7.548], [-4.22, -8.934, 7.548], [-4.22, -7.31, 8.507], [-5.627, -4.873, 8.507], [-7.034, -2.436, 8.507], [-1.406, -7.31, 8.507], [-2.813, -4.873, 8.507], [-4.22, -2.436, 8.507], [-2.813, -9.747, 8.507], [1.407, -7.31, 8.507], [0.0, -4.873, 8.507], [-1.406, -2.436, 8.507], [0.0, -9.747, 8.507], [-5.627, -9.747, 8.507], [-4.221, -5.686, 9.472], [-5.627, -3.249, 9.472], [-7.034, -0.812, 9.472], [-1.407, -5.686, 9.472], [-2.814, -3.249, 9.472], [-4.22, -0.812, 9.472], [-2.814, -8.123, 9.472], [1.407, -5.686, 9.472], [0.0, -3.249, 9.472], [-1.407, -0.812, 9.472], [0.0, -8.123, 9.472], [-5.627, -8.123, 9.472], [-4.225, -5.689, 11.469], [-5.63, -3.253, 11.469], [-7.035, -0.816, 11.468], [-1.409, -5.686, 11.473], [-2.817, -3.251, 11.471], [-4.224, -0.811, 11.47], [-2.815, -8.121, 11.47], [1.406, -5.692, 11.47], [-0.001, -3.254, 11.471], [-1.409, -0.818, 11.469], [-0.002, -8.124, 11.471], [-5.631, -8.129, 11.468], [-4.23, -5.691, 13.458], [-5.634, -3.253, 13.458], [-7.037, -0.817, 13.453], [-1.409, -5.684, 13.462], [-2.82, -3.25, 13.458], [-4.226, -0.806, 13.459], [-2.818, -8.116, 13.459], [1.405, -5.698, 13.459], [-0.0, -3.258, 13.458], [-1.411, -0.824, 13.455], [-0.002, -8.125, 13.461], [-5.635, -8.136, 13.455], [-2.823, -6.494, 14.419], [-4.232, -4.064, 14.415], [-5.632, -1.625, 14.414], [-0.004, -6.502, 14.419], [-1.413, -4.06, 14.419], [-2.826, -1.626, 14.414], [-1.416, -8.931, 14.42], [-5.633, -6.511, 14.414], [-7.034, -4.071, 14.416], [0.001, -1.633, 14.41], [1.401, -8.946, 14.414], [-4.221, -8.94, 14.409], [-4.21, -7.322, 15.386], [-5.627, -4.894, 15.385], [-7.034, -2.45, 15.383], [-1.42, -7.29, 15.389], [-2.816, -4.862, 15.377], [-4.229, -2.444, 15.387], [-2.814, -9.739, 15.39], [1.396, -7.33, 15.373], [-0.012, -4.873, 15.382], [-1.412, -2.43, 15.354], [-0.018, -9.756, 15.374], [-5.62, -9.763, 15.355], [-2.902, -11.927, 17.387], [-3.184, -8.053, 17.404], [-5.167, -9.972, 17.498], [-7.111, -11.924, 17.52], [-3.446, -4.11, 17.44], [-5.423, -6.048, 17.42], [-7.394, -8.006, 17.482], [-0.918, -9.975, 17.442], [-7.703, -4.122, 17.44], [-1.217, -6.096, 17.43], [-0.8, -11.924, 19.489], [-1.074, -8.022, 19.497], [-3.026, -9.978, 19.47], [-4.983, -11.934, 19.503], [-1.341, -4.146, 19.513], [-3.316, -6.079, 19.48], [-5.284, -8.002, 19.499], [-7.267, -9.96, 19.522], [-5.569, -4.12, 19.48], [-7.54, -6.063, 19.508], [-2.893, -11.922, 21.613], [-3.174, -8.024, 21.613], [-5.144, -9.973, 21.613], [-7.113, -11.922, 21.613], [-3.456, -4.125, 21.613], [-5.425, -6.074, 21.613], [-7.395, -8.024, 21.613], [-0.923, -9.973, 21.613], [-7.676, -4.125, 21.613], [-1.205, -6.074, 21.613], [-0.782, -11.922, 23.65], [-1.064, -8.024, 23.65], [-3.034, -9.973, 23.65], [-5.003, -11.922, 23.65], [-1.345, -4.125, 23.65], [-3.315, -6.074, 23.65], [-5.284, -8.024, 23.65], [-7.254, -9.973, 23.65], [-5.566, -4.125, 23.65], [-7.535, -6.074, 23.65]]}, "structure_relaxed_by_DFT": {"cell_angstrom": [[-8.441, 0.0, 0.0], [2.814, -9.747, 0.0], [0.0, 0.0, 29.15]], "elements": ["Pd", "Pd", "Pd", "Pd", "Pd", "Pd", "Pd", "Pd", "Pd", "Pd", "Pd", "Pd", "O", "O", "O", "O", "O", "O", "O", "O", "O", "O", "O", "O", "Co", "Co", "Co", "Co", "Co", "Co", "Co", "Co", "Co", "Co", "Co", "Co", "O", "O", "O", "O", "O", "O", "O", "O", "O", "O", "O", "O", "Pd", "Pd", "Pd", "Pd", "Pd", "Pd", "Pd", "Pd", "Pd", "Pd", "Pd", "Pd", "O", "O", "O", "O", "O", "O", "O", "O", "O", "O", "O", "O", "Co", "Co", "Co", "Co", "Co", "Co", "Co", "Co", "Co", "Co", "Co", "Co", "O", "O", "O", "O", "O", "O", "O", "O", "O", "O", "O", "O", "Ag", "Ag", "Ag", "Ag", "Ag", "Ag", "Ag", "Ag", "Ag", "Ag", "Ag", "Ag", "Ag", "Ag", "Ag", "Ag", "Ag", "Ag", "Ag", "Ag", "Ag", "Ag", "Ag", "Ag", "Ag", "Ag", "Ag", "Ag", "Ag", "Ag", "Ag", "Ag", "Ag", "Ag", "Ag", "Ag", "Ag", "Ag", "Ag", "Ag"], "positions_angstrom": [[-2.811, -6.494, 5.5], [-4.218, -4.057, 5.5], [-5.625, -1.62, 5.5], [0.003, -6.494, 5.5], [-1.404, -4.057, 5.5], [-2.811, -1.62, 5.5], [-1.404, -8.931, 5.5], [-5.625, -6.494, 5.5], [-7.032, -4.057, 5.5], [0.003, -1.62, 5.5], [1.41, -8.931, 5.5], [-4.218, -8.931, 5.5], [-2.813, -6.498, 7.548], [-4.22, -4.061, 7.548], [-5.627, -1.624, 7.548], [0.001, -6.498, 7.548], [-1.406, -4.061, 7.548], [-2.813, -1.624, 7.548], [-1.406, -8.934, 7.548], [-5.627, -6.498, 7.548], [-7.034, -4.061, 7.548], [0.001, -1.624, 7.548], [1.407, -8.934, 7.548], [-4.22, -8.934, 7.548], [-4.22, -7.31, 8.507], [-5.627, -4.873, 8.507], [-7.034, -2.436, 8.507], [-1.406, -7.31, 8.507], [-2.813, -4.873, 8.507], [-4.22, -2.436, 8.507], [-2.813, -9.747, 8.507], [1.407, -7.31, 8.507], [0.0, -4.873, 8.507], [-1.406, -2.436, 8.507], [0.0, -9.747, 8.507], [-5.627, -9.747, 8.507], [-4.221, -5.686, 9.472], [-5.627, -3.249, 9.472], [-7.034, -0.812, 9.472], [-1.407, -5.686, 9.472], [-2.814, -3.249, 9.472], [-4.22, -0.812, 9.472], [-2.814, -8.123, 9.472], [1.407, -5.686, 9.472], [0.0, -3.249, 9.472], [-1.407, -0.812, 9.472], [0.0, -8.123, 9.472], [-5.627, -8.123, 9.472], [-4.22, -5.683, 11.468], [-5.626, -3.247, 11.47], [-7.03, -0.809, 11.469], [-1.405, -5.68, 11.468], [-2.814, -3.245, 11.468], [-4.22, -0.807, 11.47], [-2.812, -8.116, 11.469], [1.409, -5.685, 11.467], [0.004, -3.246, 11.468], [-1.406, -0.81, 11.468], [0.002, -8.118, 11.468], [-5.626, -8.122, 11.467], [-4.22, -5.68, 13.451], [-5.625, -3.244, 13.456], [-7.024, -0.806, 13.454], [-1.403, -5.677, 13.452], [-2.816, -3.241, 13.453], [-4.221, -0.8, 13.457], [-2.809, -8.11, 13.454], [1.412, -5.684, 13.451], [0.01, -3.246, 13.452], [-1.405, -0.81, 13.451], [0.002, -8.115, 13.452], [-5.623, -8.121, 13.449], [-2.812, -6.487, 14.411], [-4.22, -4.055, 14.413], [-5.623, -1.616, 14.415], [0.003, -6.493, 14.411], [-1.404, -4.052, 14.41], [-2.816, -1.618, 14.414], [-1.406, -8.924, 14.415], [-5.622, -6.495, 14.406], [-7.027, -4.06, 14.412], [0.008, -1.62, 14.41], [1.41, -8.93, 14.408], [-4.213, -8.928, 14.411], [-4.206, -7.302, 15.399], [-5.621, -4.879, 15.396], [-7.027, -2.437, 15.4], [-1.41, -7.287, 15.399], [-2.804, -4.86, 15.389], [-4.221, -2.435, 15.407], [-2.804, -9.728, 15.41], [1.406, -7.311, 15.38], [-0.005, -4.866, 15.392], [-1.403, -2.428, 15.364], [-0.005, -9.741, 15.385], [-5.618, -9.744, 15.369], [-2.893, -11.912, 17.361], [-3.162, -8.063, 17.36], [-5.139, -9.991, 17.492], [-7.119, -11.91, 17.518], [-3.465, -4.096, 17.413], [-5.41, -6.083, 17.379], [-7.386, -8.04, 17.458], [-0.925, -9.975, 17.426], [-7.681, -4.11, 17.412], [-1.208, -6.079, 17.378], [-0.804, -11.924, 19.46], [-1.081, -8.011, 19.446], [-3.027, -9.975, 19.444], [-4.979, -11.943, 19.472], [-1.341, -4.154, 19.458], [-3.314, -6.085, 19.424], [-5.281, -8.006, 19.457], [-7.267, -9.962, 19.489], [-5.564, -4.131, 19.428], [-7.537, -6.067, 19.447], [-2.894, -11.923, 21.52], [-3.176, -8.024, 21.52], [-5.145, -9.974, 21.52], [-7.115, -11.923, 21.52], [-3.457, -4.125, 21.52], [-5.427, -6.075, 21.52], [-7.396, -8.024, 21.52], [-0.925, -9.974, 21.52], [-7.678, -4.125, 21.52], [-1.206, -6.075, 21.52], [-0.784, -11.923, 23.558], [-1.066, -8.024, 23.558], [-3.035, -9.974, 23.558], [-5.005, -11.923, 23.558], [-1.347, -4.125, 23.558], [-3.316, -6.075, 23.558], [-5.286, -8.024, 23.558], [-7.256, -9.974, 23.558], [-5.567, -4.125, 23.558], [-7.537, -6.075, 23.558]]}, "work_of_adhesion_is_capped": "The calculated work to part is larger than the metal's own work of cohesion, so the work of adhesion is the latter. The work to part is the interface's, and a margin of under about 0.1 J/m² doesn't settle which would break first.", "notes_on_the_results": {"known_limit": "There is no Hubbard U, and no spin unless the metal is a magnet, so the oxide's metal ions at the cut face may be poorly described. "}, "run_times": ["search of a film's placings with PET-MAD (136 atoms): 55 s on 16 vCPUs (AMD EPYC).", "r²SCAN+rVV10 relaxation of a slab, 5 runs (40 to 136 atoms): 35 to 507 s each on 16 vCPUs (AMD EPYC)."]}